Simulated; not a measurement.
{"formula": "Pr2Mn3Sb4S12", "space_group": "P-1", "property": "surface energy and band edges", "of": {"face": "(-1 3 1)", "termination": "S, with PrSb at 0.23 Å beneath it as cut"}, "method": {"name": "r²SCAN on a slab", "program": "our DFT code", "known_error": "Magnets with a gap are untested, and on ten faces of other crystals ionisation energies were on average 0.8 eV too low in r²SCAN and 0.4 eV off in HSE06, and up to 1.7 and 1.1 too low."}, "notes": ["The slab was started in the crystal's magnetic order, and no other was tried at the face.", "The moments are sizes, for each element's outermost atoms, however deep those lie. Each is within a sphere whose radius is about 0.4 of its atom's shortest bond, so a change in that bond at the face changes the value by that alone.", "The cut breaks 4.6 Sb–S (2.64 to 2.91 Å), 3.5 Mn–S (2.59 to 2.68 Å) and 3.5 Pr–S (2.95 to 3.02 Å) bonds per nm², besides 1.2 Sb–S (3.22 Å) contacts, for the two new faces together.", "The slab's atoms weren't shaken in DFT, so any distortion that orders the orbitals at the face may have been missed. In our tests with a U on six faces whose ions have a choice of orbitals, shaking lowered two surface energies, by 12 and 23%.", "The band edges leave out the 4f levels of Pr, which may really lie in the gap and set the ionisation energy or the affinity.", "The slab is bare and stoichiometric. A learned potential (PET-OMat) chose its cut and starting positions, from which r²SCAN relaxed it, with its middle held. A reconstruction may have been missed.", "The values leave out spin–orbit coupling.", "The remaining notes are on the crystal's structure and ground state.", "Pr is calculated as trivalent, with its 4f electrons held in the core, so their moment and levels are left out. Its PAW file is pslibrary's, regenerated with an added f projector that was set by agreement with VASP.", "The ground state's values with spin–orbit coupling are our DFT code's without it, plus the changes that VASP finds in r²SCAN, since our DFT code can't add it with our PAW files that hold 4f electrons in the core.", "r²SCAN can choose the wrong magnetic order, or give one to a crystal that really has none."], "caution": "Some of these results are doubtful; see the notes after them.", "values": {"surface_energy_J_per_m2": 0.32, "ionisation_energy_eV": 4.69, "electron_affinity_eV": 3.46, "gap_at_face_eV": 1.23, "tensile_surface_stress_averaged_over_directions_N_per_m": 0.4, "outer_atoms_move_out_from_slab_middle_A": {"S": 0.05}, "moment_within_spheres_of_topmost_atoms_μB": {"Mn": 4.13}, "their_moment_within_spheres_in_the_crystal_μB": {"Mn": 4.24}}, "structure": {"cell": {"a": 3.925, "b": 10.238, "c": 12.189, "alpha": 93.56, "beta": 98.19, "gamma": 100.91}, "sites": [["Pr", "2i", 0.1187, 0.3441, 0.861], ["Mn", "1a", 0, 0, 0], ["Mn", "2i", 0.2297, 0.9952, 0.3831], ["Sb", "2i", 0.2702, 0.7378, 0.8199], ["Sb", "2i", 0.4735, 0.6653, 0.4494], ["S", "2i", 0.0953, 0.4722, 0.6493], ["S", "2i", 0.136, 0.0842, 0.1967], ["S", "2i", 0.1847, 0.8629, 0.5442], ["S", "2i", 0.2633, 0.439, 0.1038], ["S", "2i", 0.4139, 0.8223, 0.0224], ["S", "2i", 0.4864, 0.195, 0.709]], "relaxed_in": "r²SCAN", "starting_structure": "a measured one from the Crystallography Open Database", "slab": {"atoms": 252, "thickness_A": 16.5, "surface_cell": {"a": 18.09, "b": 19.21, "gamma": 82.1}}}, "ground_state": {"method": "r²SCAN", "program": "our DFT code", "energy_above_hull_meV_per_atom": 9, "magnetic_order_without_4f_moments": "antiferromagnetic"}, "notes_on_the_results": {"notes": ["The surface energy isn't converged with thickness, or else the two slabs' spins or orbitals are in different states: a thinner slab gives 0.38 J/m².", "A calculation of the band edges in HSE06 failed.", "The surface stress isn't converged with thickness: a thinner slab gives 0.1 N/m.", "The remaining notes are on the crystal's structure and ground state.", "The crystal's relaxation began in space group C2/m with 21 atoms in the primitive cell, and didn't keep that symmetry.", "Without a U, the gap in r²SCAN of a compound with moments on an open d shell can be several times too narrow."]}, "run_times": {"this_property": ["The learned potential PET-OMat, first guess at the structure, which DFT may not use (42 atoms): 8 s on 4 vCPUs (AMD EPYC).", "The learned potential PET-OMat, screening and relaxations of candidate slabs, 4 runs: from 1.9 min (at most 96 atoms, 1 face) to 10 min (at most 200 atoms, 9 faces) on 16 vCPUs (AMD EPYC), summing to 21 min.", "Our DFT code, r²SCAN relaxation in a fixed cell, 5 runs (spin-polarised, cell with vacuum): from 79 s (42 atoms, 6 k-points, 7 steps) to 9.7 min (126 atoms, 6 k-points, 8 steps) on 16 vCPUs (AMD EPYC), summing to 24 min.", "Our DFT code, r²SCAN relaxation in a fixed cell (252 atoms, 1 k-point, spin-polarised, cell with vacuum, 7 steps): 3.9 min on 32 vCPUs (AMD EPYC).", "Our DFT code, r²SCAN single point, 17 runs (spin-polarised): from 17 s (42 atoms, 18 k-points) to 6.1 min (126 atoms, 6 k-points, cell with vacuum) on 16 vCPUs, summing to 34 min.", "Our DFT code, r²SCAN single point, 2 runs (spin-polarised, cell with vacuum): 6.8 min (252 atoms, 4 k-points) and 27 min (126 atoms, 28 k-points) on 32 vCPUs (Intel Xeon).", "Our DFT code, r²SCAN single point with band energies (252 atoms, 4 k-points, bands at 8 k-points, spin-polarised, cell with vacuum): 26 min on 32 vCPUs (Intel Xeon).", "Our DFT code, r²SCAN single point with band energies, 3 runs (spin-polarised): from 21 s (42 atoms, 12 k-points, bands at 1 k-point) to 11 min (126 atoms, 8 k-points, bands at 17 k-points, cell with vacuum) on 16 vCPUs (AMD EPYC), summing to 15 min.", "Our DFT code, HSE06 single point with band energies (42 atoms, 6 k-points, bands at 3 k-points, spin-polarised): 16 min on 32 vCPUs (AMD EPYC).", "Our DFT code, HSE06 single point, out of memory, 2 runs (spin-polarised, cell with vacuum): 10 s (168 atoms, 1 k-point) and 19 s (84 atoms, 6 k-points) on 16 vCPUs (AMD EPYC).", "Our DFT code, HSE06 single point, unfinished (42 atoms, 6 k-points, spin-polarised, cell with vacuum): 10 h on 16 vCPUs (AMD EPYC).", "Together these used 228 vCPU-hours.", "These runs were for 4 cuts of its faces together."]}}